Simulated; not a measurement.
{"formula": "Sr2H2Po", "space_group": "I4/mmm", "property": "Bader charges", "method": {"name": "r²SCAN, with Bader's analysis of the density", "program": "our DFT code", "known_error": "In our tests on over 100 crystals, our DFT code's and VASP's mean charges of an element differed by 0.01 e in the median, and by about 0.3 e at most, in perchlorates, where our DFT code's match a calculation with all the electrons."}, "notes": ["A Bader charge is not an oxidation state: in a salt it's usually smaller, and in an alloy it also counts how the atoms share the space.", "Our own script averages the atoms' charges, and gives any maximum of the density on a bond between two like atoms of a non-metal or metalloid to those atoms.", "The values leave out spin–orbit coupling.", "The remaining notes are on the crystal's structure and ground state.", "Nearly all the compounds of Po from which the hull is built are copies of like elements' compounds, so a missing competing phase is likelier than usual.", "Without spin–orbit coupling, the gap in r²SCAN of a compound of Pb, Bi or Po can be far wider than the real one, as it is in PbTe and Bi₂Te₃.", "With spin–orbit coupling a gap in r²SCAN is usually too narrow, so it needn't be nearer the real one than the gap without."], "structure": {"cell": {"a": 4.247, "c": 13.07}, "sites": [["Sr", "4e", 0, 0, 0.3508], ["H", "4d", 0, 0.5, 0.25], ["Po", "2a", 0, 0, 0]], "relaxed_in": "r²SCAN", "starting_structure": "a guess, made by putting other elements into another crystal's structure, with its cell estimated from like compounds, by learned potentials and a fit to DFT's volumes"}, "values": {"mean_charges_e": {"Sr": 1.47, "H": -0.77, "Po": -1.41}, "mean_basin_volumes_Å3": {"Sr": 20.0, "H": 13.2, "Po": 51.5}}, "ground_state": {"method": "r²SCAN", "program": "our DFT code", "energy_above_hull_meV_per_atom": 0, "magnetic_order": "none"}, "run_times": {"this_property": ["Our DFT code, r²SCAN single point with Bader charges (5 atoms, 288 k-points): 8 s on 4 vCPUs (Intel Xeon)."]}}